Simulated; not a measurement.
{"formula": "MgZnS2", "space_group": "Pmc2_1", "property": "point defect", "of": {"defect": "S on Zn's site"}, "method": {"name": "r²SCAN supercell at one k-point, searched from several starting structures in PBEsol, corrected for its size, and set against HSE06's band edges", "program": "VASP 6.6.1, with our DFT code for the band edges and the permittivity, and pydefect 0.10.1 for the correction"}, "notes": ["Charges from +4 to −4 were calculated, in a supercell of 48 atoms whose images lie 10.1 Å apart. There, at one mean-value k-point, away from Γ, VASP relaxed 35 defect structures with PBEsol, and then, with r²SCAN, the best at each charge that the defect held. A relaxation stops, often at its first step in the second functional, once it is predicted to gain under 4 meV more in the first or 8 meV in the second, and that gain is counted. One that runs out of steps may have up to 50 meV left. The size correction (after Kumagai and Oba) uses a static permittivity of 7.1 to 7.6 by axis.", "Only the nearest neighbours are listed, so longer bonds may be left out.", "The remaining notes are on the crystal's structure and ground state.", "The gap in r²SCAN is typically 20 to 30% too narrow, by our tests."], "caution": "Some of these results are doubtful; see the notes after them.", "values": {"stable_charges": null, "transition_levels": null, "formation_energy_with_fermi_level_at_valence_band_top_eV": null, "formation_energy_with_fermi_level_in_mid_gap_eV": null}, "structure": {"cell": {"a": 3.906, "b": 6.795, "c": 6.368}, "sites": [["Mg", "2a", 0, 0.1708, 0], ["Zn", "2b", 0.5, 0.336, 0.5], ["S", "2a", 0, 0.1737, 0.3853], ["S", "2b", 0.5, 0.3434, 0.8679]], "relaxed_in": "r²SCAN", "starting_structure": "a calculated one from the Alexandria database"}, "ground_state": {"method": "r²SCAN", "program": "our DFT code", "energy_above_hull_meV_per_atom": 26, "magnetic_order": "none"}, "notes_on_the_results": {"notes": ["The band edges are HSE06's, by our DFT code, 3.9 eV apart. Aligned by the mean electrostatic potential, HSE06's valence-band top lies 0.45 eV below r²SCAN's, and its conduction-band bottom 0.13 eV above r²SCAN's, whose gap is 3.30 eV with the supercell's settings. Unless it is said below, a deep level stays put while those edges move, so its depth changes by that edge's shift.", "The defect's levels aren't settled, since at a charge of −4 the whole cell rearranged. Started from the same rearrangement, the perfect supercell gains nothing that matters in PBEsol, so the rearrangement is the defect's own, and reaches too far for this cell.", "The study goes on without counting those runs of the defect, so none of the numbers below is settled. That leaves no calculated state at a charge of −4, though one there may be stable. It may lie far lower, so any formation energy below may be far too high, and any charge beyond those that were calculated is a guess. As the Fermi level rises through the gap, the defect's charge goes from +2 to +1, then 0, then −2. (+2/+1) lies 0.37 eV above the valence-band top and 3.51 eV below the conduction-band bottom. (+1/0) lies 0.97 eV above the valence-band top and 2.92 eV below the conduction-band bottom. (0/−2) lies 2.14 eV above the valence-band top and 1.75 eV below the conduction-band bottom. It takes more than one electron at once, but there the charge −1 lies 0.08 eV higher, so near that a negative U isn't shown.", "At a charge of +2, it has 3 S at 2.13 to 2.43 Å, where Zn had 4 S at 2.35 Å (of which 1 S is now 2.63 Å away). At a charge of +1, with one unpaired electron and 75% of the atoms' spin on two S, it has 2 S at 2.14 to 2.20 Å, where Zn had 4 S at 2.35 Å (of which 2 S are now 2.71 to 2.86 Å away), and lies 0.5 Å off the site. At a charge of 0, it has 3 S at 2.31 to 2.35 Å, where Zn had 4 S at 2.35 Å (of which 1 S is now 3.32 Å away), and lies 0.8 Å off the site. At a charge of −2, it has 1 S at 2.15 Å and 2 Mg at 2.50 Å, where Zn had 4 S at 2.35 Å (of which 3 S are now 2.95 to 3.60 Å away), and lies 1.8 Å off the site, and one S atom has moved 1.1 Å away from the defect's site.", "Formation energy, not settled: 2.27 eV with the Fermi level in mid-gap (0.93 eV at the valence-band top and −1.23 eV at the conduction-band bottom), under the conditions of growth that favour the defect most, with chemical potentials, counted from the elements at 0 K, of 0.00 eV for S and −1.96 eV for Zn, in equilibrium with elemental S and solid ZnS from the Materials Project. Under the conditions that favour it least, it costs 3.93 eV more. Where the energy is below zero, the defect would form until it had moved the Fermi level. These energies put the crystal 26 meV per atom above its competing phases of other formulas, which is within the functional's error, so it is taken as level with them, which narrows the chemical potentials' range or fixes them.", "At a charge of −2 the defect can capture a hole from the valence-band top, which frees 2.06 eV. Its luminescence isn't settled, since its levels aren't, so these numbers are only for information. The atoms then move, by 3.7 amu^½ Å in mass-weighted distance, and give 0.46 eV to phonons, so the emission peaks at 1.60 eV. Of that relaxation, 0.17 eV is the correction for the cell's size, mostly for the ions' polarisation beyond it. The motion and its forces are only those within the cell. By the forces that set off that motion, the phonons' mean energy is 29 meV, and so the Huang–Rhys factor is 16. That makes the band 0.27 eV wide at half its height in the cold, and 0.38 eV at 300 K. The two states' parabolas cross 1.4 eV up, which is the classical barrier to capture without light. Any error in HSE06's gap passes into these energies. This capture is at the level (−1/−2), 2.06 eV above the valence-band top and 1.82 eV below the conduction-band bottom. That isn't among the levels above, since the state at a charge of −1 misses being stable by 0.08 eV where it comes nearest. In that state, with one unpaired electron and 54% of the atoms' spin on one S, it has 1 S at 2.12 Å, where Zn had 4 S at 2.35 Å (of which 3 S are now 2.78 to 3.40 Å away), and lies 1.5 Å off the site, and one S atom has moved 0.8 Å away from the defect's site.", "At a charge of −4 at least one starting structure didn't settle, or rearranged the whole cell, and is left out.", "These further numbers aren't settled. A state at a charge of −4 isn't counted, since the whole cell rearranged. If it is counted, then by r²SCAN's own states, at +4, +3, +2, +1, 0, −1, −2, −3 and −4, (−2/−4) lies 0.18 eV below the conduction-band bottom."], "on_the_method": {"known_error": "This sort of defect wasn't checked systematically, but donors' levels deeper than 0.1 eV were 0.4 eV from measured ones on average, and anion vacancies' 0.6 eV; formation energies were 0.5 eV off for Schottky and Frenkel pairs, nearly all in halides, and a like calculation of neutral oxygen vacancies was 0.8 eV off."}}, "run_times": {"this_property": ["Our DFT code, r²SCAN single point (8 atoms, 54 k-points): 7 s on 4 vCPUs (AMD EPYC).", "Our DFT code, HSE06 single point with band energies (8 atoms, 45 k-points, bands at 1 k-point): 25 s on 16 vCPUs (AMD EPYC).", "Our DFT code, r²SCAN single point with band energies (8 atoms, 128 k-points, bands at 4 k-points): 10 s on 4 vCPUs (AMD EPYC).", "Our DFT code, r²SCAN DFPT Γ-point phonons, permittivity and Born charges with their ground state (8 atoms, 54 k-points, further k-points of its own for the field's response): 44 s on 16 vCPUs (Intel Xeon).", "pydefect, finite-size charge corrections, 39 runs: 2 to 4 s each on 4 vCPUs (AMD EPYC), summing to 2.0 min.", "Its runs, timed or not, include those on the perfect crystal, and any on an element, but not those behind its hull of competing phases."]}}